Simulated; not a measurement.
{"formula": "MgMnO(PO4)", "space_group": "Cc", "property": "magnetic ordering temperature, exchange couplings and magnons", "method": {"name": "r²SCAN+U (U = 1.7 eV on Mn) fit to collinear orders' energies, with a classical Monte Carlo", "program": "The DFT code and UppASD 6.0.2", "known_error": "On oxides and fluorides with a U it was mostly too low, and came within a quarter of the measured ordering temperature for 7 of 9 in our first test but only 1 of 11 in a second, where it gave 0.1 to 2 times the measured one, and it was far too high for a ferromagnetic iodide."}, "notes": ["The couplings are from the energies of collinear orders, with the relaxed crystal held. 19 runs were made, in cells of up to 32 atoms. The k-meshes have 30 to 63 points.", "The magnons are from linear spin-wave theory without anisotropy.", "The Curie–Weiss temperature is much rougher than an ordering temperature, and can have the wrong sign where couplings compete.", "A coupling's neighbours are the number of such pairs that an atom of its first site has, on average.", "With the same couplings, quantum spins S would have mean-field and Curie–Weiss temperatures (S + 1)/S times as large as these classical ones.", "With a U the couplings and magnons may still be too strong. Classical spins order too low, which can hide that in the temperature.", "The remaining notes are on the crystal's structure and ground state.", "In our tests on oxides, the gap in r²SCAN with a U missed measured ones by 0.5 eV on average, and was about as often too wide as too narrow.", "r²SCAN+U can choose the wrong magnetic order, or give one to a crystal that really has none."], "values": {"neel_temperature_K": 30, "mean_field_temperature_K": 63, "curie_weiss_temperature_K": 55, "model_keeps_the_order": true, "magnon_bandwidth_meV": 16, "fastest_magnon_speed_km_per_s": 1.0, "slowest_magnon_speed_km_per_s": 0.33, "mean_spins_with_what_they_induce_μB": {"Mn": 4.0}, "chief_couplings": [{"pair": "Mn–Mn", "distance_Å": 3.4, "neighbours": 2, "spins": "parallel", "J_meV": 6.95}, {"pair": "Mn–Mn", "distance_Å": 5.35, "neighbours": 2, "spins": "opposed", "J_meV": -0.16}, {"pair": "Mn–Mn", "distance_Å": 5.45, "neighbours": 2, "spins": "opposed", "J_meV": -0.19}, {"pair": "Mn–Mn", "distance_Å": 5.67, "neighbours": 2, "spins": "opposed", "J_meV": -0.17}, {"pair": "Mn–Mn", "distance_Å": 6.24, "neighbours": 2, "spins": "parallel", "J_meV": 0.58}, {"pair": "Mn–Mn", "distance_Å": 6.79, "neighbours": 2, "spins": "parallel", "J_meV": 0.09}]}, "structure": {"cell": {"a": 6.769, "b": 8.294, "c": 6.79, "beta": 113.69}, "sites": [["Mg", "4a", 0, 0.1823, 0], ["Mn", "4a", 0.0647, 0.4911, 0.7987], ["P", "4a", 0.0826, 0.1451, 0.5565], ["O", "4a", 0.0214, 0.2373, 0.7187], ["O", "4a", 0.0715, 0.4114, 0.0563], ["O", "4a", 0.1754, 0.2641, 0.4417], ["O", "4a", 0.2388, 0.0045, 0.668], ["O", "4a", 0.3898, 0.4501, 0.8932]], "relaxed_in": "r²SCAN+U (U = 1.7 eV on Mn)", "starting_structure": "a calculated one from the Materials Project"}, "ground_state": {"method": "r²SCAN+U", "program": "dft", "energy_above_hull_meV_per_atom": 46, "magnetic_order": "antiferromagnetic"}, "notes_on_the_results": {"notes": ["They are fitted to E = −Σ J e·e over pairs of unit vectors, so a positive J favours parallel spins. There are 9 couplings, out to 7.4 Å, which take in those of longer bonds. Of the couplings, 3 are too small to tell from none, and taken as none. The fit has no separate term for 2 bonds within that reach, the shortest at 6.94 Å, so their couplings are either missing or taken in by others. The fit misses the energies by 0.07 meV per spin, where those energies span 16 meV per spin.", "All of one atom's couplings add up to: Mn +16.3 meV. In such a sum each counts as positive where it favours this order. In the model, parallel spins lie 1.0 meV per spin above this order, with the structure held.", "In the model this order is stable against every small turn, so no spiral, canting or other order lies lower."]}, "run_times": {"this_property": ["r²SCAN+U single point, 18 runs (spin-polarised): from 14 s (16 atoms, 63 k-points) to 27 s (32 atoms, 32 k-points) on 16 vCPUs, summing to 5.8 min.", "r²SCAN+U single point (16 atoms, 63 k-points, spin-polarised): 25 s on 4 vCPUs (AMD EPYC).", "UppASD, classical Heisenberg Monte Carlo temperature scan with the model's ground state and spin waves (4 spins and 24 couplings per cell, supercells of some thousands of spins): 31 s on 16 vCPUs (AMD EPYC).", "Together these used 1.7 vCPU-hours."]}}